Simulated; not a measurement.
{"material": "amorphous SiO₂/largely crystalline HfO₂ with an oxide layer of 50% Dy and 50% Nb", "family": "dipole layers between amorphous silica and largely crystalline hafnia", "design": {"dopant": "Dy", "codopant": "Nb", "share": 50}, "added_cations_1e14_per_cm2": {"Dy": 3.63, "Nb": 3.63}, "method": "Learned potentials made this structure. NEP89 quenched the two films, and PET-MAD relaxed them, and then, with every mass set to 25 u, melted the middle of the stack at 5000 K, held it at 3200 K for 4.5 ps, cooled it to 1400 K in 9 ps and then to 100 K, and relaxed it. r²SCAN in our DFT code at 500 eV (PAW, Γ point, dipole correction) then relaxed it for up to 12 steps, towards 0.12 eV/Å. Atoms tagged 0 stayed where the potentials put them, and those tagged 2 moved as one body. The undoped stacks' and crystalline oxides' values were calculated beforehand in our DFT code, with the same PAW files. A threshold shift is the vacuum step of a blank, which is the same stack with a layer of HfO₂, less this stack's. The learned potential is poor for open 4f shells, so it melted Y in place of Dy, and only the DFT relaxation tells the two apart. There Dy is trivalent, with its 4f electrons held in the core, so their levels are left out of the gap.", "check_against_measurements": "This method missed its check: for six elements, differences between mean shifts were 0.32 V off, where 0.25 was allowed and predicting no change gives 0.44. That supports a large change's direction, and not its size. The other quantities are unchecked. Measured with Dy alone, in other stacks: about −0.25 V from a 1 nm cap, of which an unknown share reached the interface (Van Elshocht et al., Journal of Vacuum Science and Technology B 27, 209, 2009). No measured shift was compared for Nb.", "limits": "There is no silicon channel, gate metal or fixed charge, and the layer was put at the interface by hand. The potentials have no explicit long-range electrostatics. PET-MAD's energies favour large dipoles more than r²SCAN's do, so it probably exaggerates differences between layers. The slab's free faces can set its gap. The melt's height is fixed by an assumed volume for each oxide, which the added thickness mostly repeats.", "note": "This is one small glass. Its step scatters from glass to glass by 0.6 to 1.2 V, depending on the layer, so only the mean of many is a prediction. A state's shares are as our DFT code divides it among the atoms, and another division would give other shares.", "caution": "Some of these results are doubtful; see the notes after them.", "zero_of_the_shifts": "The blank only adds HfO₂ to HfO₂, which should shift nothing, yet its vacuum step lies 0.26 ± 0.05 V from that of the stack with no layer, for an unknown cause. So the zero of these shifts is unsure by about that much, and those from the blank were mostly more negative than the measured ones.", "threshold_shift_of_all_cells_V": {"mean": -0.308, "standard_error": 0.074, "cells": 126, "mean_from_the_stack_with_no_layer": -0.041}, "r2SCAN": {"vacuum_step_hafnia_less_silica_eV": -1.032, "slab_gap_eV": 3.378, "highest_filled_state_shares": {"O": 0.96, "Si": 0.0, "Hf": 0.04, "Dy": 0.0, "Nb": 0.0}, "lowest_empty_state_shares": {"O": 0.33, "Si": 0.01, "Hf": 0.01, "Dy": 0.01, "Nb": 0.65}, "threshold_shift_V": -0.43, "largest_force_left_eV_per_angstrom": 0.086, "dopants": {"Dy": {"effective_coordination_number": 5.79, "oxygen_bond_angstrom": 2.257, "share_of_its_oxygens_on_Si": 0.24, "share_of_its_oxygens_on_Hf": 0.59}, "Nb": {"effective_coordination_number": 4.58, "oxygen_bond_angstrom": 1.907, "share_of_its_oxygens_on_Si": 0.33, "share_of_its_oxygens_on_Hf": 0.27}}, "Si_O_Si_bridges": 44, "oxygens_on_one_Si": 8, "O_O_bonds": 0}, "structure_from_the_learned_potentials": {"cell_angstrom": [10.5, 10.5, 30.0], "elements": "O Si O O O O O O O O O O O Si Si Si O O Si Si O O O O Si Si O Si Si O Si O Si O O O O Si O Si Si O O O Si O O O O O Si O O O O O O O Si O Si O Si O O Si Si Si Si O O O Hf O O Hf Hf O O O O O O O O O O O O Hf O O O Hf O Hf O O O O O O Hf O Hf O O Hf Hf Hf O O Hf O O O Hf Hf O O O O Hf O Hf Hf O Hf O Hf O Hf O O Hf Hf O O O Hf O O O Hf Dy Dy O Nb O O O O O O Nb O Nb Dy O O O Nb O O O Dy O O", "tags": "011001110001000011001101111100011001001110000010100101100001111000110011111211222221112122211112112122211122112122221122112121221122211222111212111111111111111111111111", "positions_angstrom": [[9.02, 7.674, 6.349], [8.354, 8.418, 12.581], [3.176, 6.939, 11.23], [6.569, 7.898, 8.959], [5.704, 0.952, 8.001], [2.991, 9.171, 12.802], [5.242, 8.304, 11.7], [2.564, 1.975, 9.805], [7.184, 9.766, 6.411], [5.627, 4.313, 5.783], [6.888, 3.154, 7.668], [1.358, 3.652, 11.654], [9.786, 10.264, 6.309], [10.114, 6.482, 6.687], [3.222, 9.884, 6.629], [6.782, 3.162, 6.04], [9.652, 8.681, 13.487], [3.614, 6.371, 16.282], [4.653, 4.762, 7.049], [9.652, 3.538, 6.324], [5.647, 5.516, 10.562], [0.831, 6.15, 10.844], [3.261, 10.345, 8.181], [5.768, 2.817, 10.031], [3.847, 7.835, 12.394], [2.263, 6.252, 10.077], [2.295, 10.113, 10.629], [8.77, 5.787, 13.759], [9.175, 4.836, 8.946], [6.327, 1.685, 5.549], [5.993, 0.391, 6.477], [6.755, 10.063, 10.279], [3.133, 0.055, 11.989], [0.166, 2.249, 6.182], [3.303, 5.57, 6.624], [9.882, 5.071, 12.819], [5.41, 5.811, 8.015], [2.508, 6.942, 7.041], [4.776, 0.334, 11.864], [5.581, 3.969, 11.19], [7.706, 8.896, 9.65], [2.224, 7.022, 8.634], [3.272, 8.268, 6.549], [9.987, 6.098, 8.279], [8.67, 9.215, 6.84], [1.891, 0.118, 6.008], [8.536, 8.328, 10.934], [4.352, 3.371, 7.885], [8.741, 1.253, 17.962], [10.084, 5.055, 5.877], [0.534, 0.724, 6.711], [9.686, 4.239, 10.341], [1.067, 7.062, 6.33], [2.565, 1.369, 12.707], [6.554, 3.614, 12.387], [8.748, 9.251, 8.461], [8.274, 3.358, 5.468], [9.363, 3.619, 7.907], [5.638, 2.512, 8.474], [3.958, 3.561, 11.704], [5.982, 9.751, 11.678], [4.064, 7.214, 13.881], [0.193, 4.79, 11.464], [4.597, 10.316, 5.909], [0.81, 0.624, 8.341], [6.348, 6.304, 9.214], [2.639, 3.364, 10.655], [3.186, 7.544, 15.249], [2.168, 0.381, 9.231], [7.698, 5.417, 9.21], [7.88, 6.896, 12.991], [2.716, 4.713, 9.729], [0.198, 7.589, 19.145], [0.226, 8.939, 20.858], [8.918, 8.795, 18.934], [1.96, 0.825, 24.1], [2.019, 10.29, 20.326], [0.249, 6.19, 20.659], [3.71, 7.223, 24.531], [3.709, 10.03, 24.472], [7.208, 10.032, 24.48], [7.211, 1.974, 24.53], [3.71, 4.781, 24.477], [0.227, 7.598, 17.07], [3.685, 0.948, 20.562], [2.017, 6.194, 18.754], [8.95, 4.828, 22.524], [1.964, 8.799, 18.924], [8.959, 7.549, 22.716], [8.959, 0.827, 24.102], [5.458, 10.076, 22.518], [0.667, 1.306, 17.102], [0.088, 3.944, 17.114], [5.527, 10.296, 20.313], [0.249, 0.864, 19.952], [1.96, 6.075, 24.104], [7.205, 8.987, 20.877], [3.627, 6.221, 20.786], [8.949, 10.076, 22.518], [7.406, 0.965, 20.324], [7.208, 4.783, 24.485], [5.459, 4.827, 22.523], [5.461, 0.826, 24.104], [5.494, 1.208, 18.736], [5.431, 5.07, 20.477], [3.718, 8.927, 20.851], [3.71, 1.971, 24.53], [0.211, 3.412, 23.004], [0.066, 2.574, 18.703], [1.913, 4.941, 20.434], [1.958, 4.823, 22.522], [7.182, 3.677, 20.86], [3.712, 8.661, 23.001], [1.961, 2.297, 22.712], [5.46, 7.548, 22.718], [1.957, 10.072, 22.517], [3.664, 7.576, 19.302], [8.957, 5.026, 20.45], [0.208, 10.031, 24.47], [0.211, 7.223, 24.53], [5.548, 3.754, 18.944], [2.807, 0.7, 18.239], [0.21, 8.66, 23.0], [7.066, 3.429, 16.822], [7.21, 3.417, 23.007], [8.958, 10.163, 20.401], [7.211, 7.225, 24.532], [3.711, 3.412, 23.004], [0.135, 3.655, 20.804], [7.144, 2.455, 18.897], [0.212, 1.972, 24.529], [8.959, 6.078, 24.107], [5.462, 2.299, 22.718], [5.151, 6.268, 18.785], [7.18, 7.495, 18.868], [5.461, 6.076, 24.108], [8.96, 2.3, 22.716], [0.209, 4.782, 24.475], [7.169, 6.225, 20.449], [3.844, 2.455, 19.01], [3.742, 3.672, 20.793], [1.96, 7.546, 22.714], [1.901, 3.397, 19.008], [7.21, 8.666, 23.004], [7.033, 2.862, 14.375], [8.722, 5.032, 16.835], [3.052, 1.363, 15.35], [10.4, 8.168, 15.334], [4.888, 3.234, 14.581], [3.275, 9.027, 16.018], [7.913, 4.732, 14.609], [8.836, 3.662, 18.932], [2.143, 3.976, 14.631], [0.719, 10.021, 15.529], [2.315, 0.165, 16.504], [1.623, 7.462, 14.792], [9.474, 0.539, 16.316], [5.388, 4.959, 16.942], [7.073, 6.499, 17.148], [9.551, 6.424, 15.048], [3.71, 3.545, 17.238], [3.24, 2.764, 13.961], [5.455, 8.786, 18.93], [7.176, 9.581, 12.8], [8.863, 9.311, 16.084], [2.027, 4.789, 16.859], [8.707, 1.508, 15.0], [9.093, 6.26, 18.778]]}, "structure_after_r2SCAN": {"cell_angstrom": [10.5, 10.5, 30.0], "elements": "O Si O O O O O O O O O O O Si Si Si O O Si Si O O O O Si Si O Si Si O Si O Si O O O O Si O Si Si O O O Si O O O O O Si O O O O O O O Si O Si O Si O O Si Si Si Si O O O Hf O O Hf Hf O O O O O O O O O O O O Hf O O O Hf O Hf O O O O O O Hf O Hf O O Hf Hf Hf O O Hf O O O Hf Hf O O O O Hf O Hf Hf O Hf O Hf O Hf O O Hf Hf O O O Hf O O O Hf Dy Dy O Nb O O O O O O Nb O Nb Dy O O O Nb O O O Dy O O", "tags": "011001110001000011001101111100011001001110000010100101100001111000110011111211222221112122211112112122211122112122221122112121221122211222111212111111111111111111111111", "positions_angstrom": [[9.02, 7.674, 6.349], [8.298, 8.329, 12.492], [3.161, 6.902, 11.186], [6.569, 7.898, 8.959], [5.704, 0.952, 8.001], [3.032, 9.147, 12.757], [5.224, 8.293, 11.567], [2.583, 1.961, 9.771], [7.184, 9.766, 6.411], [5.627, 4.313, 5.783], [6.888, 3.154, 7.668], [1.348, 3.608, 11.605], [9.786, 10.264, 6.309], [10.114, 6.482, 6.687], [3.222, 9.884, 6.629], [6.782, 3.162, 6.04], [9.645, 8.571, 13.31], [3.515, 6.347, 16.15], [4.653, 4.762, 7.049], [9.652, 3.538, 6.324], [5.622, 5.521, 10.541], [0.81, 6.109, 10.819], [3.261, 10.345, 8.181], [5.75, 2.811, 10.023], [3.863, 7.808, 12.308], [2.239, 6.223, 10.052], [2.299, 10.09, 10.607], [8.694, 5.709, 13.647], [9.175, 4.836, 8.946], [6.327, 1.685, 5.549], [5.993, 0.391, 6.477], [6.78, 10.082, 10.248], [3.148, 0.036, 11.951], [0.166, 2.249, 6.182], [3.303, 5.57, 6.624], [9.842, 4.996, 12.76], [5.41, 5.811, 8.015], [2.508, 6.942, 7.041], [4.79, 0.324, 11.83], [5.558, 3.979, 11.159], [7.697, 8.893, 9.622], [2.224, 7.022, 8.634], [3.272, 8.268, 6.549], [9.987, 6.098, 8.279], [8.67, 9.215, 6.84], [1.891, 0.118, 6.008], [8.508, 8.258, 10.866], [4.352, 3.371, 7.885], [8.639, 1.165, 17.702], [10.084, 5.055, 5.877], [0.534, 0.724, 6.711], [9.675, 4.19, 10.314], [1.067, 7.062, 6.33], [2.566, 1.362, 12.614], [6.541, 3.618, 12.33], [8.748, 9.251, 8.461], [8.274, 3.358, 5.468], [9.363, 3.619, 7.907], [5.638, 2.512, 8.474], [3.936, 3.568, 11.665], [5.978, 9.73, 11.617], [4.104, 7.151, 13.771], [0.181, 4.742, 11.43], [4.597, 10.316, 5.909], [0.81, 0.624, 8.341], [6.348, 6.304, 9.214], [2.631, 3.348, 10.612], [3.147, 7.498, 15.079], [2.168, 0.381, 9.231], [7.698, 5.417, 9.21], [7.798, 6.816, 12.882], [2.689, 4.69, 9.681], [0.097, 7.521, 18.9], [0.114, 8.87, 20.564], [8.811, 8.732, 18.638], [1.849, 0.754, 23.8], [1.924, 10.237, 20.043], [0.136, 6.121, 20.409], [3.598, 7.152, 24.232], [3.598, 9.959, 24.172], [7.097, 9.961, 24.18], [7.1, 1.903, 24.23], [3.599, 4.71, 24.178], [0.216, 7.51, 16.844], [3.584, 0.895, 20.301], [1.886, 6.148, 18.507], [8.839, 4.756, 22.224], [1.86, 8.764, 18.621], [8.847, 7.478, 22.416], [8.848, 0.756, 23.802], [5.347, 10.004, 22.219], [0.584, 1.195, 16.887], [-0.015, 3.807, 16.824], [5.416, 10.228, 20.019], [0.141, 0.794, 19.685], [1.849, 6.004, 23.804], [7.096, 8.909, 20.572], [3.52, 6.166, 20.488], [8.838, 10.005, 22.218], [7.292, 0.886, 20.035], [7.096, 4.712, 24.186], [5.348, 4.756, 22.223], [5.35, 0.755, 23.804], [5.377, 1.156, 18.459], [5.324, 5.018, 20.182], [3.612, 8.862, 20.539], [3.598, 1.9, 24.23], [0.099, 3.341, 22.704], [-0.039, 2.514, 18.455], [1.805, 4.89, 20.158], [1.846, 4.752, 22.222], [7.07, 3.605, 20.563], [3.6, 8.59, 22.701], [1.849, 2.226, 22.413], [5.349, 7.477, 22.419], [1.846, 10.001, 22.217], [3.558, 7.512, 18.988], [8.843, 4.964, 20.167], [0.096, 9.96, 24.17], [0.099, 7.152, 24.23], [5.449, 3.706, 18.642], [2.706, 0.664, 18.011], [0.099, 8.589, 22.7], [6.973, 3.311, 16.57], [7.099, 3.346, 22.707], [8.851, 10.095, 20.102], [7.1, 7.154, 24.233], [3.599, 3.341, 22.704], [0.018, 3.58, 20.506], [7.034, 2.383, 18.621], [0.1, 1.901, 24.229], [8.847, 6.006, 23.807], [5.351, 2.228, 22.418], [5.055, 6.215, 18.506], [7.068, 7.434, 18.583], [5.35, 6.005, 23.808], [8.849, 2.229, 22.416], [0.097, 4.71, 24.175], [7.067, 6.156, 20.158], [3.742, 2.418, 18.745], [3.637, 3.617, 20.501], [1.848, 7.475, 22.415], [1.786, 3.359, 18.729], [7.098, 8.595, 22.704], [6.967, 2.764, 14.278], [8.627, 4.934, 16.636], [3.012, 1.347, 15.199], [10.392, 8.086, 15.121], [4.826, 3.328, 14.478], [3.245, 8.986, 15.802], [7.832, 4.65, 14.474], [8.723, 3.604, 18.647], [2.056, 3.986, 14.451], [0.678, 9.952, 15.28], [2.248, 0.104, 16.286], [1.61, 7.381, 14.553], [9.414, 0.449, 16.079], [5.281, 4.887, 16.654], [6.972, 6.415, 16.885], [9.48, 6.354, 14.92], [3.579, 3.511, 16.988], [3.202, 2.792, 13.848], [5.353, 8.739, 18.622], [7.146, 9.5, 12.748], [8.833, 9.214, 15.847], [1.889, 4.757, 16.65], [8.667, 1.417, 14.762], [9.004, 6.202, 18.509]]}, "notes_on_the_results": {"known_limit": "Where our DFT code holds a lanthanide's 4f shell in the core, it uses pslibrary's PAW files with an added f projector. That projector was set by agreement with VASP, so a repeat in VASP isn't wholly independent. "}, "run_times": ["melt and quench of 2 cells with the learned potential PET-MAD, 64 runs (168 atoms): 1,987 to 5,715 s each on 4 vCPUs (AMD EPYC, Intel Xeon).", "r²SCAN relaxation in our DFT code, 127 runs (168 atoms): 121 to 622 s each on 16 vCPUs (AMD EPYC, Intel Xeon).", "HSE06 single point in our DFT code, 4 runs (168 atoms): 424 to 1,151 s each on 16 vCPUs (AMD EPYC, Intel Xeon)."]}